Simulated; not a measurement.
{"formula": "Sr2GaTaO6", "space_group": "I4/m", "property": "surface energy and band edges", "of": {"face": "(0 0 1)", "terminations": ["GaTaO4, with Sr2O2 at 1.98 Å beneath it as cut", "Sr2O2, with GaTaO4 at 1.98 Å beneath it as cut"]}, "method": {"name": "r²SCAN on a slab, with HSE06 for the band edges that are marked so", "program": "dft", "known_error": "In our tests on ten faces, ionisation energies were on average 0.4 eV off in HSE06 and 0.8 in r²SCAN, and up to 1.1 and 1.7 too low (MgO), and seven faces' affinities 0.3 and 0.4 eV off on average, and up to 0.9 and 1.2; the surface energy is untested."}, "notes": ["The band edges are the crystal's own, and leave out the face's states in the gap, which either side may hold.", "The cut breaks 25.9 Sr–O (2.64 to 2.95 Å), 3.2 Ga–O (1.98 Å) and 3.2 Ta–O (1.98 Å) bonds per nm², for the two new faces together.", "The slab's two sides differ, so its energy and stress are their means, and any pair of numbers is in the order of the terminations.", "The slab is bare and stoichiometric. A learned potential (PET-OMat) chose its cut and starting positions, from which r²SCAN relaxed it, with its middle held. A reconstruction may have been missed.", "The remaining notes are on the crystal's structure and ground state.", "In a wide-gap oxide of Ti, V, Nb, Ta, Mo or W, the gap in r²SCAN is typically 0 to 15% below the measured edge of absorption, by our tests.", "With spin–orbit coupling a gap in r²SCAN is usually too narrow, so it needn't be nearer the real one than the gap without."], "structure": {"cell": {"a": 5.561, "c": 7.927}, "sites": [["Sr", "4d", 0, 0.5, 0.25], ["Ga", "2a", 0, 0, 0], ["Ta", "2b", 0, 0, 0.5], ["O", "4e", 0, 0, 0.2503], ["O", "8h", 0.2222, 0.2777, 0]], "relaxed_in": "r²SCAN", "starting_structure": "a measured one from the Crystallography Open Database", "slab": {"atoms": 50, "thickness_A": 19.8, "surface_cell": {"a": 5.56, "b": 5.56, "gamma": 90.0}}}, "values": {"mean_surface_energy_J_per_m2": 1.33, "ionisation_energy_eV": [6.48, 4.28], "electron_affinity_eV": [1.87, -0.33], "ionisation_energy_hse06_eV": [7.12, 4.96], "electron_affinity_hse06_eV": [1.43, -0.73], "filled_surface_states_above_valence_top_eV": 0.86, "mean_tensile_surface_stress_averaged_over_directions_N_per_m": 2.5, "outer_atoms_move_out_from_slab_middle_A": [{"Ta": -0.09, "Ga": -0.08, "O": 0.0}, {"O": 0.02, "Sr": -0.15}]}, "ground_state": {"method": "r²SCAN", "program": "dft", "energy_above_hull_meV_per_atom": 0, "magnetic_order": "none"}, "notes_on_the_results": {"notes": ["The slab's lowest empty level lies 1.0 eV below the crystal's conduction band. It isn't counted as a state of the face, since it is bound by under 0.7 eV, if at all, and so probably spreads into the vacuum.", "The values leave out spin–orbit coupling, which takes the crystal's gap from 4.61 to 4.50 eV, and can move both band edges."]}, "run_times": {"this_property": ["The learned potential PET-OMat, first guess at the structure, which DFT may not use (10 atoms): 9 s on 4 vCPUs (Intel Xeon).", "The learned potential PET-OMat, screening and relaxations of candidate slabs, 4 runs (at most 128 atoms): from 48 s (1 face) to 8.0 min (12 faces) on 16 vCPUs, summing to 13 min.", "r²SCAN single point, 7 runs: from 11 s (10 atoms, 112 k-points) to 52 s (50 atoms, 16 k-points, cell with vacuum) on 4 vCPUs, summing to 3.4 min.", "r²SCAN single point, 5 runs (cell with vacuum): from 20 s (50 atoms, 16 k-points) to 70 s (100 atoms, 12 k-points) on 16 vCPUs (Intel Xeon), summing to 3.0 min.", "r²SCAN relaxation in a fixed cell, 5 runs (cell with vacuum): from 15 s (60 atoms, 6 k-points, 7 steps) to 1.7 min (100 atoms, 6 k-points, 9 steps) on 16 vCPUs, summing to 3.4 min.", "r²SCAN single point with band energies, 3 runs (cell with vacuum): from 85 s (50 atoms, 16 k-points, bands at 20 k-points) to 2.2 min (100 atoms, 12 k-points, bands at 22 k-points) on 16 vCPUs (Intel Xeon), summing to 5.2 min.", "r²SCAN single point with band energies (10 atoms, 4×4×4 k-mesh, bands at 1 k-point): 4 s on 4 vCPUs (AMD EPYC 9R45).", "HSE06 single point with band energies (10 atoms, 4×4×4 k-mesh, bands at 3 k-points): 20 s on 16 vCPUs (Intel Xeon).", "HSE06 single point, 3 runs (cell with vacuum): from 29 s (30 atoms, 9 k-points) to 4.0 min (60 atoms, 6 k-points) on 16 vCPUs (Intel Xeon), summing to 5.1 min.", "r²SCAN single point, 2 runs: 5 s (10 atoms, 112 k-points) and 46 s (30 atoms, 16 k-points, cell with vacuum) on 4 vCPUs (Intel Xeon).", "r²SCAN relaxation in a fixed cell (30 atoms, 9 k-points, cell with vacuum, 5 steps): 35 s on 4 vCPUs (Intel Xeon 6975P-C).", "Together these used 8.5 vCPU-hours.", "These runs were for 3 cuts of its faces together."]}}